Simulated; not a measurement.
{"formula": "Fe2P2O7", "space_group": "P-1", "property": "band gap", "method": {"name": "HSE06, without phonons or spin–orbit coupling", "program": "dft", "known_error": "In our tests on 44 magnetic insulators of 3d metals, HSE06 missed the measured gap, mostly an edge of absorption, by 0.7 eV on average, and was usually too wide."}, "notes": ["Whether the gap is direct is judged in the zone of the magnetic cell, which is twice as large as the crystal's primitive cell and folds its bands.", "Excitations within a partly filled d shell can absorb light far below this gap.", "The remaining notes are on the crystal's structure and ground state.", "r²SCAN+U can choose the wrong magnetic order, or give one to a crystal that really has none."], "values": {"band_gap_eV": 4.2, "gap_type": "indirect", "least_direct_gap_eV": 4.24, "sizes_of_the_largest_moments_within_atomic_spheres_μB": {"Fe": 3.43}}, "structure": {"cell": {"a": 4.502, "b": 5.254, "c": 5.525, "alpha": 103.67, "beta": 97.92, "gamma": 99.14}, "sites": [["Fe", "2i", 0.4825, 0.3184, 0.6994], ["P", "2i", 0.0915, 0.7843, 0.7868], ["O", "1a", 0, 0, 0], ["O", "2i", 0.2125, 0.3812, 0.3699], ["O", "2i", 0.2761, 0.9355, 0.6356], ["O", "2i", 0.2788, 0.6226, 0.9196]], "relaxed_in": "r²SCAN+U (U = 2.5 eV on Fe)", "starting_structure": "a measured one from the Crystallography Open Database"}, "ground_state": {"method": "r²SCAN+U", "program": "dft", "energy_above_hull_meV_per_atom": 0, "band_gap_eV": 3.49, "magnetic_order": "antiferromagnetic"}, "notes_on_the_results": {"notes": ["The remaining notes are on the crystal's structure and ground state.", "The crystal's relaxation began in space group P1 with 11 atoms in the primitive cell, and ended within 0.03 Å of the higher symmetry of space group P-1."]}, "run_times": {"this_property": ["HSE06 single point with band energies (22 atoms, 24 k-points, bands at 9 k-points, spin-polarised): 58 s on 16 vCPUs (AMD EPYC)."]}}